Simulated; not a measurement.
{"formula": "Cs2CeAg2S4", "space_group": "C2/m", "property": "refractive index and optical absorption", "method": {"name": "r²SCAN+rVV10 by independent particles, moved to HSE06's gap, without excitons, local fields, phonons or spin–orbit coupling", "program": "dft", "known_error": "In our tests on 54 crystals with direct gaps over 1.2 eV, it missed the refractive index measured below the gap by 3% on average, while Abbe numbers were about a quarter too high, and absorption near the edge was often only half the measured."}, "notes": ["The onsets share the error of HSE06's gap. In our three tests on gaps that end in an empty f level, HSE06 without spin–orbit coupling lay 0 to 1.1 eV above the measured optical gap.", "Coordinates of k are in the reciprocal axes of the conventional cell.", "The remaining notes are on the crystal's structure and ground state.", "r²SCAN leaves the 4f electron of trivalent Ce at the Fermi level, which can make an insulator a metal. A partly filled 4f shell has several states in r²SCAN, and a calculation can end in one that is up to 0.1 eV per atom above the lowest.", "r²SCAN+rVV10 puts Cu's and Ag's filled d levels too high, so such a compound's gap is typically 0.6 to 1.1 eV too narrow, and can close."], "caution": "Some of these results are doubtful; see the notes after them.", "values": {"refractive_index_at_long_wavelengths": 2.39, "electronic_permittivity": 5.73, "refractive_index_at_589_nm": 2.89, "refractive_index_at_589_nm_by_polarisation": {"nearly perpendicular to the ab plane": 2.42, "along b": 2.84, "at 6° from a": 3.35}, "birefringence_at_long_wavelengths": 0.315, "birefringence_at_589_nm": 0.925, "abbe_number": null, "onset_of_direct_absorption_at_1_per_μm_eV": 1.74, "onset_above_band_gap_eV": 0.29, "onset_of_direct_absorption_at_10_per_μm_eV": 2.29, "direct_absorption_at_589_nm_per_μm": 5.2, "efficiency_of_an_ideal_solar_cell_0.5_μm_thick_by_direct_absorption_percent": 19.8}, "structure": {"cell": {"a": 15.121, "b": 4.175, "c": 8.112, "beta": 108.63}, "sites": [["Cs", "4i", 0.1372, 0, 0.5651], ["Ag", "4i", 0.3208, 0, 0.0193], ["Ce", "2a", 0, 0, 0], ["S", "4i", 0.1886, 0, 0.1724], ["S", "4i", 0.4871, 0, 0.2202]], "relaxed_in": "r²SCAN+rVV10", "starting_structure": "a calculated one from the Alexandria database"}, "ground_state": {"method": "r²SCAN+rVV10", "program": "dft", "energy_above_hull_meV_per_atom": 0, "magnetic_order": "none"}, "notes_on_the_results": {"notes": ["Every transition is moved up by 1.07 eV, which makes the least direct gap 1.70 eV, as in HSE06. The band gap in HSE06 is 1.44 eV, and without phonons nothing is absorbed between the two.", "The transition across r²SCAN+rVV10's least direct gap, at the zone-boundary point k = (0, 0, 0.5), is forbidden or nearly so: its Kane energy 2|p|²/m is under 0.01 eV. The first transition at that point whose mean Kane energy is 1 eV or more lies 2.97 eV higher.", "Some polarisation reaches 1 per μm at 1.71 eV, and at 2.13 eV all of them do, a spread of 0.42 eV. The first polarisation lies along b and the last nearly perpendicular to the ab plane, 90° apart. In between, the strongest absorption falls back to 0.93 per μm, at 1.91 eV.", "Up to 9 eV, the mean ε₂, smoothed by 0.1 eV, has 5 peaks, of which the lowest in energy and the most prominent are 3.5 at 2.7 eV, 3.0 at 3.2 eV, 4.8 at 5.2 eV and 4.8 at 5.9 eV.", "Light of 589 nm lies above the direct gap, so the index there is the real part of a complex one, which we haven't tested and which can change fast with the wavelength. The mean index rises by 0.1650 from 656 to 486 nm, for an Abbe number of 11.4, which doesn't count, since the crystal absorbs at or near those wavelengths.", "Sunlight (AM1.5G) offers 31.2 mA/cm² above the band gap of 1.44 eV, of which a film 500 nm thick on a mirror, with no reflection at its front, absorbs 19.0 by direct transitions. With only the radiative loss of a perfect absorber with that gap, a film's efficiency would be 19.8%. That is as uncertain as the absorption near the edge.", "The shift exceeds the gap that it corrects, so the strength of the absorption near the edge is uncertain. r²SCAN+rVV10 misplaces the f levels of Ce, so the transitions from or to them are unreliable.", "Spin–orbit coupling, which is left out, narrows the least direct gap by 0.14 eV, and may move the onsets by as much.", "The remaining notes are on the crystal's structure and ground state.", "Its Ce comes out tetravalent, with no moment, which is doubtful in a compound without N, O, F or Cl: in our tests Ce was trivalent in all 30 such compounds that had a gap and a measured structure, though most of their formulas ask for that. So the real crystal, if it exists, may have moments on Ce, and then a narrower gap or none, whatever the method's usual error."]}, "run_times": {"this_property": ["HSE06 single point with band energies (9 atoms, 80 k-points, bands at 5 k-points): 6.4 min on 16 vCPUs (Intel Xeon).", "r²SCAN+rVV10 single point with independent-particle optics (9 atoms, 144 k-points, 72-point k-mesh for the optics, 102 bands, k·p interpolation between the k-points): 1.8 min on 4 vCPUs (Intel Xeon).", "r²SCAN+rVV10 single point with independent-particle optics (9 atoms, 144 k-points, 1 k-point for the optics, 27 empty bands): 48 s on 4 vCPUs (Intel Xeon).", "Together these used 1.9 vCPU-hours."]}}